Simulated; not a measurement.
{"formula": "Rb2KNp2O7", "space_group": "P-1", "property": "magnetic ground state among collinear orders", "method": {"name": "r²SCAN+U (U = 1 eV on Np)", "program": "dft", "known_error": "Our tests don't give its error for the magnetic order of a compound of Np or Pu, and it can choose the wrong order, or give one to a crystal that really has none."}, "notes": ["The moments are spins alone, and a site's is that within a sphere whose radius is about 0.4 of its atom's shortest bond.", "A label such as Np2 counts that element's sites, in the structure's order.", "The values with spin–orbit coupling rest on a further run, with no atom moved and the spins started along c. All the others leave it out. A small change in an actinide's spin doesn't show that the coupling matters little.", "The moments on neptunium are the spins alone, without the orbital moment, which opposes the spin and is usually as large or larger. The real moments on neptunium, and their order, may be quite different, or they may vanish.", "With spin–orbit coupling a gap in r²SCAN+U is usually too narrow, so it needn't be nearer the real one than the gap without.", "With a U, an order of the f orbitals can distort a crystal far more than it really does."], "caution": "Some of these results are doubtful; see the notes after them.", "values": {"magnetic_order": "antiferromagnetic", "kind_of_order_is_decided_in_this_method": true, "net_moment_μB_per_formula_unit": 0.0, "site_moments_μB": {"Np2": [1.07, -1.07], "Np1": [1.66, -1.66], "O4": [0.04, -0.04], "O7": [0.07, -0.07], "O1": [0.11, -0.11], "O3": [0.05, -0.05], "O6": [0.05, -0.05], "O2": [0.06, -0.06], "O5": [0.05, -0.05]}, "with_spin_orbit": {"sizes_of_spin_moments_μB": {"Np": {"from": 1.0, "to": 1.56}}}, "without_it_on_the_same_k_points": {"sizes_of_spin_moments_μB": {"Np": {"from": 1.07, "to": 1.66}}}, "list_of_orders_from_another_structure_or_filling": [{"order": "spins opposed in all of the Np–Np pairs at 4.22 Å, all at 4.31 Å and half at 7.64 Å", "energy_meV_per_magnetic_atom": -25}, {"order": "spins opposed in all of the Np–Np pairs at 4.22 Å, none at 4.31 Å and none at 7.64 Å", "energy_meV_per_magnetic_atom": -11.1}, {"order": "the ground state's order (spins opposed in all of the Np–Np pairs at 4.22 Å, none at 4.31 Å and all at 7.64 Å)", "energy_meV_per_magnetic_atom": -11.0}, {"order": "spins opposed in none of the Np–Np pairs at 4.22 Å, all at 4.31 Å and half at 7.64 Å", "energy_meV_per_magnetic_atom": -5.4}, {"order": "parallel spins", "energy_meV_per_magnetic_atom": 0}]}, "structure": {"cell": {"a": 6.109, "b": 6.112, "c": 11.646, "alpha": 89.85, "beta": 74.95, "gamma": 89.97}, "sites": [["Rb", "2i", 0.0597, 0.25, 0.38], ["Rb", "2i", 0.4405, 0.2495, 0.6192], ["K", "2i", 0.2505, 0.2505, 1], ["Np", "2i", 0.1558, 0.7503, 0.1878], ["Np", "2i", 0.3454, 0.7495, 0.8102], ["O", "2i", 0.0678, 0.7529, 0.3584], ["O", "2i", 0.1026, 0.9892, 0.8154], ["O", "2i", 0.1042, 0.511, 0.8155], ["O", "2i", 0.2471, 0.7484, 0.009], ["O", "2i", 0.417, 0.4903, 0.1845], ["O", "2i", 0.4184, 0.0125, 0.1845], ["O", "2i", 0.4327, 0.7496, 0.635]], "relaxed_in": "r²SCAN+U (U = 1 eV on Np)", "starting_structure": "a calculated one from the Alexandria database"}, "ground_state": {"method": "r²SCAN+U", "program": "dft", "energy_above_hull_meV_per_atom": 31}, "notes_on_the_results": {"notes": ["By their coarse meshes of k-points, the list's energies can be several meV off.", "The runs in the list of orders had another structure, spin state or filling of the orbitals than the ground state, so their energies don't measure the coupling of its spins.", "The crystal's structure is within 0.1 Å of space group Cmcm.", "The crystal's relaxation began in space group I4/mmm with 12 atoms in the primitive cell, and didn't keep that symmetry.", "Spins are opposed in all of the Np1–Np2 pairs at 4.25 Å and in none at 4.32 Å. The spins form alternating (001) layers, 4.2 to 7.0 Å apart. The pairs that O bridges at over 140° are Np–O–Np at 4.25 Å (179°), all opposed; and Np–O–Np at 4.32 Å (177°), all parallel.", "This is the lowest state found from nine collinear starts. The list's distances and energies, per Np, are from rougher runs with fewer k-points, on the structure to which parallel spins first relaxed. With the two compared states relaxed and with the full k-points, this state lies 9.7 meV per Np below parallel spins. The order that is lowest in the list ends 2.2 meV per Np above this one. The list leaves out further states, from 0.0 up. In the list, the states at −11.1, −11.0 and 0 are metals.", "Parallel spins gain 145 meV per Np by a distortion that changes the crystal's symmetry, to which an opposed order led, and the comparison allows for that. Much of that gain may come from another filling of the f orbitals, and not from the atoms' moves.", "The electrons with a U may settle in several states, and this is the lowest that a search found in this cell. The orbitals with a U have less symmetry than the starting structure, and the atoms were free to follow. A run that starts from free atoms' orbitals, with high parallel spins, ends instead in a metal. That lies 13 meV per atom above the lowest state that a search of the orbitals finds, with both on a starting guess that a learned potential had relaxed and DFT hadn't."]}}